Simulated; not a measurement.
{"formula": "TiFeP", "space_group": "Pnma", "property": "magnetocrystalline anisotropy and orbital moments", "method": {"name": "r²SCAN with spin–orbit coupling, in the projected form, by second variation, summed by tetrahedra, without the spins' canting", "program": "dft", "known_error": "On 20 ferromagnetic metals in our tests, given their measured structures and orders, it had the measured easy direction for 16 and the anisotropy constant within a factor of two for 10, but another order can reverse its sign. r²SCAN has no unique form for spins that can tilt. On 60 random magnets with small cells, in the DFT code but with smearing, older PAW data and coarser k-meshes, the spin–orbit part in its multicollinear form, which we trust less, differed from the projected form's by a median of 21%, and had the other sign for 6."}, "notes": ["The anisotropy is for 0 K, and includes the dipolar energy. We haven't tested the orbital moments against measurements.", "The remaining notes are on the crystal's structure and ground state.", "r²SCAN puts the magnetic metals Cr, Fe and Co too low in energy beside many of their compounds, so one that has been made can seem unstable, most of all where that element is among its competing phases.", "r²SCAN can give a metal moments that are too large, or that the real one lacks, and can choose the wrong order."], "values": {"anisotropy_constant_MJ_per_m3": 0.081, "anisotropy_energy_meV_per_magnetic_atom": 0.019, "easy_axis": "a", "hard_axis": "c", "direction_is_clear_of_the_k_point_error": true, "orbital_moments_μB": {"spins along a": {"Ti": -0.005, "Fe": 0.045}, "spins along b": {"Ti": 0.0, "Fe": 0.043}}}, "structure": {"cell": {"a": 6.114, "b": 3.433, "c": 7.189}, "sites": [["Ti", "4c", 0.0344, 0.25, 0.1692], ["Fe", "4c", 0.1355, 0.25, 0.5635], ["P", "4c", 0.2604, 0.25, 0.8689]], "relaxed_in": "r²SCAN", "starting_structure": "a calculated one from the Materials Project"}, "ground_state": {"method": "r²SCAN", "program": "dft", "energy_above_hull_meV_per_atom": 16, "magnetic_order": "antiferromagnetic"}, "notes_on_the_results": {"notes": ["In the calculated order, spins are parallel out to 3.43 Å, and opposed in all of the Fe–Fe pairs at 4.07 Å and in all at 4.22 Å. The real crystal's pattern can be another.", "Spin–orbit coupling is added to the collinear state by second variation. In r²SCAN the spin moments within atomic spheres are Fe ±2.05 μB.", "The easiest direction is a. Spins along b cost 0.0190 meV per magnetic atom more, and along c, the hardest, 0.0439. The barrier between the first two is K = 0.081 MJ/m³, to within about 0.008 from the k-points and how they are summed.", "In meV per magnetic atom, the energy along b less that along a is made of +0.0346 from spin–orbit coupling in second variation with smearing, +0.0006 from removing the smearing and −0.0162 from the dipolar fields between the atoms (without a sample's shape). Half the change in each element's spin–orbit energy is Ti −0.0106, Fe +0.0450, P −0.0010. That splits what two elements cause together equally between them, and would add up to the first part if second order were exact.", "Orbital moments are means over a site's atoms, projected on orthogonalised (Löwdin) atomic orbitals, in second variation, and positive where parallel to the atom's spin.", "The dipolar part is summed over the spin density of the run without spin–orbit coupling. It leaves out each atom's field on itself, taking an atom to be all the points that lie nearest to it. With touching spheres as the atoms, it would be −0.0167 meV per magnetic atom, in place of −0.0162.", "In its projected form, r²SCAN sees the spin density only along the direction that is being tested, so a tilt of the spins away from that direction has no exchange field. Symmetry lets the spins cant when they lie along some of these directions. The projected form leaves out the energy of that canting, which can exceed the whole anisotropy, and reverse its sign.", "The finest k-mesh has 2,048 points. The directions' energies are summed on it by tetrahedra, which have no smearing but converge more slowly with the k-mesh. The density, the spin and orbital moments and the elements' shares have a Gaussian smearing of 0.1 eV. The PAW data and the cutoff, of 561 eV, are the defaults of the DFT code.", "The remaining notes are on the crystal's structure and ground state.", "The crystal lies 16 meV per atom above another structure of this formula, one from the Materials Project in space group P-62m."]}, "run_times": {"this_property": ["r²SCAN single point (12 atoms, 256 k-points, spin-polarised): 1.8 min on 4 vCPUs (Intel Xeon).", "NumPy and SciPy, dipolar sum over the spin density: 13 s on 4 vCPUs (Intel Xeon).", "r²SCAN single point with force-theorem magnetic anisotropy, continued from the converged state (12 atoms, 256 k-points, 2,048-point k-mesh for the non-self-consistent bands, spin-polarised): 15 min on 4 vCPUs (Intel Xeon).", "Together these used 66 vCPU-minutes."]}}